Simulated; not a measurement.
{"formula": "Sc2Pt4GaSi", "space_group": "Amm2", "property": "optical response and colour of a metal", "method": {"name": "r²SCAN", "program": "dft", "known_error": "In our tests on 21 metals, its reflectance near 633 nm missed the measured one by 4 percentage points in the median, but by 19 to 28 in copper, TiN and AuAl₂, and in an earlier test by 38 in VN."}, "notes": ["The spectrum is that of independent particles, without local fields or spin–orbit coupling. The free electrons' damping isn't calculated, but taken as 0.1 eV. The transitions between bands are smeared by 0.1 eV, and their lifetimes, which would smooth peaks and dips, are left out.", "A reflectance is a flat surface's at normal incidence, and the colour is that of its mirror reflection in daylight. They and ε are means over polarisations. The film is free-standing and has that mean ε, and the sunlight is AM1.5G. The sphere is far smaller than the wavelength, and a value for a range is a mean over photon energy.", "The lowest plasmon is taken as the first energy at which ε₁ rises through zero with an ε₂ under 2, or under 5 if that zero is sharp. The strongest peak of energy loss can lie far higher. Over 8 eV ε₁ often grazes zero, so the plasmon can be many eV wide, and another zero could have counted. Its energy hasn't been tested against measurement."], "values": {"unscreened_plasma_energy_of_free_electrons_eV": 3.65, "least_unscreened_plasma_energy_over_polarisations_eV": 2.53, "polarisation_of_plasmon_and_onset": "along b", "lowest_plasmon_eV": 13.85, "interband_onset_eV": null, "reflectance_percent": {"450 nm": 47, "550 nm": 48, "633 nm": 50, "650 nm": 50}, "permittivity_at_633_nm": {"ε1": 7.9, "ε2": 21}, "interband_ε2": {"0.5 eV": 23, "0.75 eV": 16, "1 eV": 15, "1.25 eV": 13, "1.5 eV": 19, "2 eV": 20, "3 eV": 15, "5 eV": 10}, "colour_CIELAB": {"L*": 75, "a*": -1, "b*": 1, "C*": 1}, "sunlight_absorbed_by_an_opaque_piece_percent": 50, "daylight_through_a_10_nm_film_percent": 23, "width_of_hyperbolic_range_eV": 0.0, "absorption_of_a_small_sphere_in_water_um2_per_um3": {"400 to 700 nm": 12, "700 to 1350 nm": 5.0}, "mean_interband_ε2_from_800_to_2500_nm": 16}, "structure": {"cell": {"a": 7.144, "b": 3.545, "c": 10.216}, "sites": [["Sc", "2a", 0, 0, 0], ["Sc", "2b", 0.5, 0, 0.0819], ["Pt", "4c", 0.2086, 0, 0.6717], ["Pt", "4c", 0.3044, 0, 0.4049], ["Ga", "2a", 0, 0, 0.2789], ["Si", "2b", 0.5, 0, 0.8026]], "relaxed_in": "r²SCAN", "starting_structure": "a calculated one from the Open Quantum Materials Database"}, "ground_state": {"method": "r²SCAN", "program": "dft", "energy_above_hull_meV_per_atom": 6, "magnetic_order": "none"}, "notes_on_the_results": {"notes": ["The free electrons' plasma energy is 3.65 eV (2.5 along a, 5.0 along b and 3.0 along c). The plasmon is given for light polarised along b, where the crystal conducts best. That polarisation's ε₁ first rises through zero at 1.25 eV, but with an ε₂ of 13 that is too damped to count as a plasmon. The lowest zero that is sharp, or has little loss, is the plasmon at 13.85 eV.", "Up to 8 eV, the mean ε₂ of the transitions between bands has a local peak of 22 at 1.8 eV. For light polarised along b, the ε₂ of the transitions between bands is already over 1 at 0.3 eV, the lowest energy that is looked at, so no onset is given. A clear window, in which it stays under 1 just above the plasmon, is looked for only where the plasmon lies under 5 eV.", "At 633 nm, depending on the polarisation, it reflects 49% along a, 48% along b and 54% along c, a contrast of 6 points.", "The absorption of a small sphere of it in water has no strong, clear peak between 0.5 and 5 eV, but rises to 51 μm² per μm³ by 5 eV. The sphere's plasmon needs ε₁ near −3.5 and a small ε₂.", "From 3.69 eV to 5.50 eV, ε₁ is negative for one polarisation and positive for another, and that is the widest of several such stretches. But to count as hyperbolic it has to be larger in size than ε₂ in both, and no such range is 0.05 eV wide. Within that stretch it comes nearest at 4.48 eV, where ε is 2.9 + 17i along a, 1.9 + 9.8i along b and −1.3 + 9.9i along c."]}, "run_times": {"this_property": ["r²SCAN single point with independent-particle optics (8 atoms, 432 k-points, 216-point k-mesh for the optics, 127 bands, k·p interpolation between the k-points): 1.8 min on 4 vCPUs (AMD EPYC)."]}}